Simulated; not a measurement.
{"formula": "La7Co2Ag2", "space_group": "Imm2", "property": "magnetic ground state among collinear orders", "method": {"name": "r²SCAN", "program": "dft", "known_error": "On metals of V to Ni other than oxides and halides in our tests, it told rightly whether a magnet has a net moment or is an antiferromagnet in 82 of 96, made strong magnets' net moments 14% too large on average, and gave moments to 13 of 22 that have no magnetic order. Its competing phases and elements may have used any of our builds. Put on one zero, their energies agreed within 0.13 meV per atom in nine of ten, but about one magnetic run in fifty ended in another state."}, "notes": ["r²SCAN puts the magnetic metals Cr, Fe and Co too low in energy beside many of their compounds, so one that has been made can seem unstable, most of all where that element is among its competing phases."], "values": {"magnetic_order": "none", "kind_of_order_is_decided_in_this_method": true, "net_moment_μB_per_formula_unit": 0.0}, "structure": {"cell": {"a": 3.848, "b": 15.992, "c": 10.276}, "sites": [["La", "2a", 0, 0, 0], ["La", "4d", 0, 0.1292, 0.4153], ["La", "4d", 0, 0.3166, 0.604], ["La", "4d", 0, 0.3512, 0.2743], ["Co", "4d", 0, 0.2389, 0.9215], ["Ag", "2a", 0, 0, 0.6673], ["Ag", "2b", 0, 0.5, 0.7565]], "relaxed_in": "r²SCAN", "starting_structure": "a calculated one from the Alexandria database"}, "ground_state": {"method": "r²SCAN", "program": "dft", "energy_above_hull_meV_per_atom": 89}, "notes_on_the_results": {"notes": ["No lower state came from starting with parallel or opposed spins. The first, coarse run had moments, which died in the relaxation."]}}